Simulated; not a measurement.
{"formula": "CuHPO4", "space_group": "R-3", "property": "band gap and magnetic moments under pressure", "method": {"name": "r²SCAN, from cells of slightly less and more volume with the shape and atoms relaxed, at 0 K", "program": "dft", "known_error": "In our tests of r²SCAN on nine mostly stiff crystals without moments, the gap's dE/d ln V was on average 1.0 eV from the measured one and its dE/dP 7 meV per GPa, though a soft crystal's error per GPa can be many times that, and those tests say nothing of a magnet's slopes."}, "notes": ["The remaining notes are on the crystal's structure and ground state.", "r²SCAN can choose the wrong magnetic order, or give one to a crystal that really has none."], "caution": "Some of these results are doubtful; see the notes after them.", "structure": {"cell": {"a": 16.051, "c": 6.656}, "sites": [["Cu", "18f", 0.0111, 0.2625, 0.1769], ["H", "18f", 0.0239, 0.8574, 0.2943], ["P", "18f", 0.0655, 0.4997, 0.2494], ["O", "18f", 0.0091, 0.6057, 0.7205], ["O", "18f", 0.025, 0.5658, 0.3095], ["O", "18f", 0.0464, 0.1788, 0.7263], ["O", "18f", 0.085, 0.234, 0.3632]], "relaxed_in": "r²SCAN", "starting_structure": "a measured one from the Crystallography Open Database"}, "values": {"gap_slope_with_pressure_meV_per_GPa": 15.3, "gap_slope_with_log_volume_eV": -0.64, "least_direct_gap_slope_with_log_volume_eV": -0.68, "log_moment_slope_with_log_volume": 0.04, "hydrostatic_bulk_modulus_GPa": 42.2}, "ground_state": {"method": "r²SCAN", "program": "dft", "energy_above_hull_meV_per_atom": 0, "band_gap_eV": 1.64, "magnetic_order": "antiferromagnetic"}, "notes_on_the_results": {"notes": ["With 2% less and more volume (steps of 0.02 in ln V), and the shape and atoms relaxed, in the same magnetic order, the pressure changes by +0.88 and −0.81 GPa, which is a bulk modulus of 42.2 GPa. Each 1% of volume changes a by 0.21% and c by 0.59%.", "The r²SCAN gap changes by +12 meV when squeezed and by −13 meV when stretched, so dE/d ln V is −0.64 eV and dE/dP is 15.3 meV per GPa.", "The least direct gap changes by +13 meV when squeezed and by −14 meV when stretched, so its dE/d ln V is −0.68 eV and its dE/dP is 16.1 meV per GPa.", "The integral of the spin density's size, which is 0.14 μB per atom, changes by −0.08% when squeezed and by +0.07% when stretched, so d ln m/d ln V is 0.04.", "A slope of under 1 eV in the volume is within the method's error, so even its sign is unsure.", "The remaining notes are on the crystal's structure and ground state.", "Without a U, the gap in r²SCAN of a compound with moments on an open d shell can be several times too narrow."]}, "run_times": {"this_property": ["r²SCAN relaxation in a fixed cell, 7 runs (84 atoms, 54 k-points, spin-polarised): from 57 s (2 steps) to 1.9 min (7 steps) on 16 vCPUs (AMD EPYC), summing to 10 min.", "r²SCAN single point with band energies, 3 runs (84 atoms, 54 k-points, bands at 32 k-points, spin-polarised): 1.7 to 2.1 min each on 16 vCPUs (AMD EPYC), summing to 5.6 min.", "Together these used 4.2 vCPU-hours."]}}